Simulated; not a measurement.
{"formula": "Mg2Cu3Ga2", "space_group": "C2/m", "property": "electric field gradients and quadrupole couplings", "method": {"name": "r²SCAN", "program": "dft", "known_error": "In our tests on 74 crystals, 83 quadrupole couplings of various elements lay typically 10% from the measured ones, and within 25% four times in five, though small ones can be far off."}, "notes": ["The gradients are for atoms at rest. Vzz is the tensor's principal value of largest size. A coupling is the size of eQVzz/h, for the isotope's tabulated quadrupole moment Q (Stone, IAEA, INDC(NDS)-0833, 2021). A site's number counts its element's sites in the structure's order."], "caution": "Some of these results are doubtful; see the notes after them.", "values": {"sites": {"Mg": {"Vzz_1e21_V_per_m2": -0.53, "asymmetry": 0.69, "isotope": "25Mg", "quadrupole_coupling_size_MHz": 2.55, "highest_NQR_line_MHz": 0.711}, "Cu1": {"Vzz_1e21_V_per_m2": 4.29, "asymmetry": 0.68, "Vzz_axis": "at 77° to its shortest bond (to Ga)", "isotope": "63Cu", "quadrupole_coupling_size_MHz": 22.8, "highest_NQR_line_MHz": 12.2}, "Cu2": {"Vzz_1e21_V_per_m2": -2.14, "asymmetry": 0.08, "Vzz_axis": "towards a neighbouring Cu", "isotope": "63Cu", "quadrupole_coupling_size_MHz": 11.4, "highest_NQR_line_MHz": 5.69}, "Ga": {"Vzz_1e21_V_per_m2": -5.49, "asymmetry": 0.84, "isotope": "69Ga", "quadrupole_coupling_size_MHz": 22.7, "highest_NQR_line_MHz": 12.6}}}, "structure": {"cell": {"a": 9.215, "b": 4.062, "c": 6.255, "beta": 113.26}, "sites": [["Mg", "4i", 0.3542, 0, 0.2543], ["Cu", "2a", 0, 0, 0], ["Cu", "4i", 0.1151, 0, 0.4316], ["Ga", "4i", 0.363, 0, 0.7878]], "relaxed_in": "r²SCAN", "starting_structure": "a calculated one from the Alexandria database"}, "ground_state": {"method": "r²SCAN", "program": "dft", "energy_above_hull_meV_per_atom": 80, "magnetic_order": "none"}, "notes_on_the_results": {"notes": ["By Löwdin's projections, Cu1's d orbitals hold 9.75 electrons, and dxy + dx²−y² − (dxz + dyz)/2 − dz² is −0.08, with z along the axis of Vzz; Cu2's d orbitals hold 9.78 electrons, and dxy + dx²−y² − (dxz + dyz)/2 − dz² is +0.02, with z along the axis of Vzz. These counts move charge from anions to cations, so they compare only between sites with like neighbours, and to about 0.03 electron. A positive imbalance makes Vzz more positive, but uneven p orbitals, which aren't counted, often outweigh it.", "At Mg and Ga, a coarser mesh of k-points may change the gradient by up to a quarter, or by 0.04 × 10²¹ V/m² where it is small.", "Where the asymmetry is near 1, Vzz's sign and axis say little."]}, "run_times": {"this_property": ["r²SCAN single point with electric field gradients, 2 runs (7 atoms): 19 s (1,760 k-points) and 34 s (3,900 k-points) on 16 vCPUs (AMD EPYC).", "r²SCAN single point (7 atoms, 864 k-points): 17 s on 16 vCPUs (AMD EPYC).", "Together these used 19 vCPU-minutes."]}}